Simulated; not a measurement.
{"formula": "Rh2AgZn3", "space_group": "Cmmm", "property": "plasma frequency and Fermi velocity", "method": {"name": "r²SCAN", "program": "The DFT code and BoltzTraP2 26.3.1", "known_error": "In our tests on 28 metals, its plasma frequencies missed the measured ones by 13% in the median and were mostly too high, most of all in the magnets Fe and FeSn, at 1.7 and 2.6 times the measured."}, "notes": ["BoltzTraP2 interpolated the bands from 399 irreducible k-points. The sums over the Fermi surface are at 300 K, without spin–orbit coupling. The plasma frequency is Drude's, unscreened. All electrons are taken to have one mean free path λ, which isn't calculated. Correlations that make electrons heavier are left out."], "values": {"plasma_frequency_eV": 4.76, "rms_fermi_velocity_1e5_m_per_s": 9.15, "resistivity_times_mean_free_path_1e-16_ohm_m2": 20.2, "lowest_plasma_frequency_eV": 4.47, "highest_plasma_frequency_eV": 4.96, "resistivity_times_mean_free_path_along_best_axis_1e-16_ohm_m2": 17.9, "resistivity_times_mean_free_path_along_worst_axis_1e-16_ohm_m2": 22.8}, "structure": {"cell": {"a": 4.226, "b": 12.736, "c": 3.096}, "sites": [["Rh", "4i", 0, 0.3398, 0], ["Ag", "2a", 0, 0, 0], ["Zn", "2c", 0.5, 0, 0.5], ["Zn", "4j", 0, 0.1771, 0.5]], "relaxed_in": "r²SCAN", "starting_structure": "a calculated one from the Alexandria database"}, "ground_state": {"method": "r²SCAN", "program": "dft", "energy_above_hull_meV_per_atom": 0, "magnetic_order": "none"}, "notes_on_the_results": {"notes": ["The plasma frequency is 4.96 eV along a, 4.85 along b and 4.47 along c, with a root mean square of 4.76. On their own k-mesh, these sums have 0.14 states per eV and atom at the Fermi level.", "The resistivity times λ is 17.9 × 10⁻¹⁶ Ω m² along a, 20.6 along b and 22.8 along c, with a harmonic mean of 20.2."]}, "run_times": {"this_property": ["r²SCAN single point with band energies, 2 runs (6 atoms, 486 k-points): 20 s (bands at 156 k-points) and 21 s (bands at 320 k-points) on 4 vCPUs (AMD EPYC).", "r²SCAN single point with band energies (6 atoms, 486 k-points, bands at 399 k-points): 10 s on 16 vCPUs (AMD EPYC).", "BoltzTraP2, band interpolation and Boltzmann transport, 2 runs (6 atoms, 4 bands): 8 s (156 irreducible k-points) and 8 s (399 irreducible k-points) on 4 vCPUs (AMD EPYC).", "Together these used 6.5 vCPU-minutes."]}}